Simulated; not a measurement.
{"formula": "CsTcO4", "space_group": "Pnma", "property": "refractive index and optical absorption", "method": {"name": "r²SCAN by independent particles, moved to HSE06's gap, without excitons, local fields, phonons or spin–orbit coupling", "program": "dft", "known_error": "In our tests on 54 crystals with direct gaps over 1.2 eV, it missed the refractive index measured below the gap by 3% on average, while Abbe numbers were about a quarter too high, and absorption near the edge was often only half the measured."}, "notes": ["The onsets share the error of HSE06's gap. In our tests on 35 oxides of early transition metals to which it gave over 4 eV, HSE06's gap was always wider than the measured one, mostly an edge of absorption, by 1.0 eV on average.", "The remaining notes are on the crystal's structure and ground state.", "The gap in r²SCAN is typically 20 to 30% too narrow, by our tests."], "structure": {"cell": {"a": 5.681, "b": 5.984, "c": 14.335}, "sites": [["Cs", "4c", 0.0286, 0.25, 0.1276], ["Tc", "4c", 0.4523, 0.25, 0.8812], ["O", "4c", 0.1289, 0.25, 0.522], ["O", "4c", 0.1616, 0.25, 0.9145], ["O", "8d", 0.0079, 0.0159, 0.684]], "relaxed_in": "r²SCAN", "starting_structure": "a calculated one from the Materials Project"}, "values": {"refractive_index_at_long_wavelengths": 1.87, "electronic_permittivity": 3.49, "refractive_index_at_589_nm": 1.92, "refractive_index_at_589_nm_by_polarisation": {"along a": 1.91, "along b": 1.92, "along c": 1.92}, "birefringence_at_long_wavelengths": 0.006, "birefringence_at_589_nm": 0.007, "abbe_number": 24, "onset_of_direct_absorption_at_1_per_μm_eV": 5.13, "onset_above_band_gap_eV": 0.04, "onset_of_direct_absorption_at_10_per_μm_eV": 5.21, "direct_absorption_at_589_nm_per_μm": 0, "efficiency_of_an_ideal_solar_cell_0.5_μm_thick_by_direct_absorption_percent": 0.0}, "ground_state": {"method": "r²SCAN", "program": "dft", "energy_above_hull_meV_per_atom": 0, "magnetic_order": "none"}, "notes_on_the_results": {"notes": ["Every transition is moved up by 1.05 eV, which makes the least direct gap 5.13 eV, as in HSE06. The band gap in HSE06 is 5.09 eV, and without phonons nothing is absorbed between the two.", "The transition across r²SCAN's least direct gap, at Γ, is weak: its Kane energy 2|p|²/m is 0.68 eV, as a mean over polarisations (0.00 along a, 2.1 along b and 0.00 along c). That is summed over the 5 transitions within about 0.03 eV of the lowest. The first transition at that point whose mean Kane energy is 1 eV or more lies 0.16 eV higher. But absorption is strong just above that gap, so the transition across the least direct gap doesn't describe the edge.", "Some polarisation reaches 1 per μm at 5.13 eV, and at 5.22 eV all of them do, a spread of 0.08 eV. By axis, it is first reached at 5.22 eV along a, 5.13 eV along b and 5.20 eV along c.", "Up to 12 eV, the mean ε₂, smoothed, has 5 peaks, of which the lowest in energy and the most prominent are 11 at 5.5 eV, 4.5 at 7.7 eV, 9.0 at 9.1 eV and 5.1 at 11.2 eV."]}, "run_times": {"this_property": ["HSE06 single point with band energies (24 atoms, 12 k-points, bands at 9 k-points): 43 s on 16 vCPUs (AMD EPYC).", "r²SCAN single point with independent-particle optics, 2 runs (24 atoms, 40 k-points): 40 s (1 k-point for the optics, 69 empty bands) and 24 min (114 empty bands) on 4 vCPUs (AMD EPYC).", "Together these used 1.8 vCPU-hours."]}}